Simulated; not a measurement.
{"formula": "Bi2OS2", "space_group": "C2/m", "property": "band gap under pressure", "method": {"name": "r²SCAN+rVV10, from cells of slightly less and more volume with the shape and atoms relaxed, at 0 K", "program": "dft", "known_error": "In our tests of r²SCAN on nine mostly stiff crystals without moments, the gap's dE/d ln V was on average 1.0 eV from the measured one and its dE/dP 7 meV per GPa, though a soft crystal's error per GPa can be many times that."}, "notes": ["Its molecules, chains or layers are only weakly bound to one another, so the modulus, and any slope per GPa, is rough.", "The slopes leave out spin–orbit coupling, which can change them.", "The remaining notes are on the crystal's structure and ground state.", "Without spin–orbit coupling, the gap in r²SCAN+rVV10 of a compound of Pb, Bi or Po can be far wider than the real one, as it is in PbTe and Bi₂Te₃.", "With spin–orbit coupling a gap in r²SCAN+rVV10 is usually too narrow, so it needn't be nearer the real one than the gap without."], "caution": "Some of these results are doubtful; see the notes after them.", "values": {"gap_slope_with_pressure_meV_per_GPa": null, "gap_slope_with_log_volume_eV": null, "least_direct_gap_slope_with_log_volume_eV": 0.3, "hydrostatic_bulk_modulus_GPa": 29.0}, "structure": {"cell": {"a": 10.986, "b": 4.108, "c": 10.546, "beta": 102.08}, "sites": [["Bi", "4i", 0.1119, 0, 0.3828], ["Bi", "4i", 0.198, 0, 0.863], ["O", "4i", 0.2421, 0, 0.0705], ["S", "4i", 0.3476, 0, 0.4097], ["S", "4i", 0.4173, 0, 0.7959]], "relaxed_in": "r²SCAN+rVV10", "starting_structure": "a calculated one from the Alexandria database"}, "ground_state": {"method": "r²SCAN+rVV10", "program": "dft", "energy_above_hull_meV_per_atom": 56, "band_gap_eV": 1.62, "band_gap_with_spin_orbit_eV": 1.2, "magnetic_order": "none"}, "notes_on_the_results": {"notes": ["With 2% less and more volume (steps of 0.02 in ln V), and the shape and atoms relaxed, the pressure changes by +0.62 and −0.55 GPa, which is a bulk modulus of 29.0 GPa. Each 1% of volume changes a by 0.41%, b by 0.32% and c by 0.14%, and the angles too.", "The r²SCAN+rVV10 gap changes by −41 meV when squeezed and by +31 meV when stretched. Those make no single slope, as the top of the valence bands moves to another k-point when squeezed. The squeezed side alone gives a dE/d ln V of 2.03 eV and the stretched side 1.53, and neither counts as a result.", "The least direct gap changes by −8 meV when squeezed and by +4 meV when stretched, so its dE/d ln V is 0.30 eV and its dE/dP is −10.3 meV per GPa. The two sides differ, so that slope is rough.", "A slope of under 1 eV in the volume is within the method's error, so even its sign is unsure.", "The remaining notes are on the crystal's structure and ground state.", "The crystal lies 56 meV per atom above another structure of this formula, one from the Materials Project in space group P4/nmm."]}, "run_times": {"this_property": ["r²SCAN+rVV10 relaxation in a fixed cell, 9 runs (10 atoms, 180 k-points): from 6 s (2 steps) to 17 s (6 steps) on 16 vCPUs (AMD EPYC), summing to 1.9 min.", "r²SCAN+rVV10 single point with band energies, 3 runs (10 atoms, 48 k-points): from 4 s to 5 s (both of those: bands at 53 k-points) on 16 vCPUs, summing to 14 s.", "Together these used 35 vCPU-minutes."]}}